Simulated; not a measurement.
{"formula": "RbLiPuCl5", "space_group": "C2/c", "property": "magnetic ordering temperature, exchange couplings and magnons", "method": {"name": "r²SCAN+U (U = 1 eV on Pu) fit to collinear orders' energies, with a classical Monte Carlo", "program": "The DFT code and UppASD 6.0.2", "known_error": "Our tests had too few crystals with such spins to give its error."}, "notes": ["These values belong to the calculated collinear order, which may well not be the real one, and another order would have others.", "The couplings are from the energies of collinear orders, with the relaxed crystal held. 14 runs were made, in cells of up to 32 atoms. The k-meshes have 12 to 27 points.", "The Curie–Weiss temperature is much rougher than an ordering temperature, and can have the wrong sign where couplings compete.", "With the same couplings, quantum spins S would have mean-field and Curie–Weiss temperatures (S + 1)/S times as large as these classical ones.", "With a U the couplings and magnons may still be too strong. Classical spins order too low, which can hide that in the temperature.", "The remaining notes are on the crystal's structure and ground state.", "With spin–orbit coupling a gap in r²SCAN+U is usually too narrow, so it needn't be nearer the real one than the gap without.", "r²SCAN+U can choose the wrong magnetic order, or give one to a crystal that really has none."], "caution": "The crystal's structure or ground state is in some doubt; see the notes after the results.", "structure": {"cell": {"a": 8.935, "b": 12.208, "c": 10.124, "beta": 112.63}, "sites": [["Rb", "4e", 0, 0.3522, 0.25], ["Li", "4e", 0, 0.6913, 0.25], ["Pu", "4a", 0, 0, 0], ["Cl", "4e", 0, 0.0877, 0.25], ["Cl", "8f", 0.1099, 0.2008, 0.6133], ["Cl", "8f", 0.1896, 0.4291, 0.9255]], "relaxed_in": "r²SCAN+U (U = 1 eV on Pu)", "starting_structure": "a calculated one from the Alexandria database"}, "values": {"curie_temperature_K": null}, "ground_state": {"method": "r²SCAN+U", "program": "dft", "energy_above_hull_meV_per_atom": 39, "magnetic_order": "ferromagnetic", "kind_of_order_is_decided_in_this_method": false}, "notes_on_the_results": {"notes": ["Because of the f moments of Pu, none of the figures below is given as a value.", "They are fitted to E = −Σ J e·e over pairs of unit vectors, so a positive J favours parallel spins. There are 6 couplings, out to 8.9 Å, which take in those of longer bonds. Of the couplings, 2 are too small to tell from none, and taken as none. The fit misses the energies by 0.01 meV per spin, where those energies span 2.3 meV per spin. The spins are Pu 5.0 μB, by the orders' net moments. Spin–orbit coupling is left out, and the functional describes the f moments of Pu badly, so what follows may be far from the truth.", "The chief couplings in meV, each with the first atom's number of such neighbours: Pu–Pu +1.11 (2 at 5.06 Å), +0.02 (2 at 7.56 Å), 0.00 (4 at 8.09 Å), +0.01 (2 at 8.41 Å).", "All of one atom's couplings add up to: Pu +2.30 meV.", "In the model this order is stable against every small turn, so no spiral, canting or other order lies lower.", "In a classical Monte Carlo (UppASD) it orders at 2.3 K, against 8.9 K in mean field. The Curie–Weiss temperature is +8.9 K for these classical spins.", "Magnons, by UppASD's linear spin-wave theory without anisotropy: their band is 1.8 meV wide, and the stiffness D of ħω = Dq² is 1.3 meV Å², the geometric mean of three principal values that run from 0.40 to 11. That is an exchange stiffness A of 0.01 pJ/m.", "The remaining notes are on the crystal's structure and ground state.", "The ground state's moments on plutonium are the spins alone, without the orbital moments that spin–orbit coupling brings. The real moments on plutonium, and their order, may be quite different, or they may vanish.", "The magnetic order is undecided, since the lowest states are too close to rank with confidence."]}, "run_times": {"this_property": ["r²SCAN+U single point, 13 runs (spin-polarised): from 29 s to 1.9 min (both of those: 32 atoms, 12 k-points) on 16 vCPUs, summing to 15 min.", "r²SCAN+U single point (16 atoms, 3×3×3 k-mesh, spin-polarised): 81 s on 4 vCPUs (Intel Xeon).", "UppASD, classical Heisenberg Monte Carlo temperature scan with the model's ground state and spin waves (2 spins and 10 couplings per cell, supercells of some thousands of spins): 20 s on 16 vCPUs (AMD EPYC).", "Together these used 4.3 vCPU-hours."]}}